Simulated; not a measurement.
{"formula": "NH4BePO4", "space_group": "Pna2_1", "property": "Seebeck coefficient against doping and temperature", "of": {"carriers": "holes"}, "method": {"name": "Boltzmann equation at a constant relaxation time, on HSE06's bands with spin–orbit coupling, as our own script fitted them to its levels and r²SCAN's", "program": "The DFT code and BoltzTraP2 26.3.1", "known_error": "In our only tests with gaps over 1 eV in r²SCAN, on three oxides and TiCoSb, whose gaps reach 2.2 eV, it fell short of all 14 measured coefficients, typically by a third. Our checks add no k-points between the lines that a note describes, so a value can occasionally be off by several times what they show, above all where many bands cross near an edge, as in a supercell."}, "notes": ["Each mass is that of one parabolic band with as many holes and the same conductivity or Seebeck coefficient.", "The values without an axis are for grains of all orientations side by side.", "While one sign of carrier conducts, the coefficient depends on how the relaxation time changes with energy, and not on its length. The second set of values has scattering in proportion to the density of states, which in doped crystals missed measurements by more, nearly always falling short, and sometimes had the wrong sign.", "Doping only moves the Fermi level in the static crystal's bands, which is crude at 10²¹ per cm³. Phonon drag and polarons are left out, and whether the crystal can be so doped or so heated isn't calculated.", "The remaining notes are on the crystal's structure and ground state.", "The gap in r²SCAN is typically 20 to 30% too narrow, by our tests."], "caution": "Some of these results are doubtful; see the notes after them.", "values": {"net_doping_per_cm3": [1e+18, 1e+19, 1e+20, 1e+21], "seebeck_coefficient_microvolt_per_K": {"300 K": [684, 486, 292, 120], "600 K": [766, 568, 370, 178], "900 K": [806, 607, 409, 213]}, "seebeck_coefficient_with_scattering_by_density_of_states_microvolt_per_K": {"300 K": [620, 422, 228, 63], "600 K": [710, 512, 315, 128], "900 K": [763, 564, 366, 174]}, "seebeck_coefficient_by_axis_microvolt_per_K": {"a": {"300 K": [696, 498, 303, 132], "600 K": [779, 581, 383, 190], "900 K": [815, 617, 419, 221]}, "b": {"300 K": [667, 469, 273, 92], "600 K": [734, 535, 337, 140], "900 K": [771, 572, 374, 176]}, "c": {"300 K": [682, 484, 291, 130], "600 K": [782, 583, 386, 197], "900 K": [832, 633, 436, 242]}}, "conductivity_over_relaxation_time_1e18_per_ohm_m_s": {"300 K": [0.0074, 0.074, 0.73, 6.3], "600 K": [0.0053, 0.053, 0.52, 4.6], "900 K": [0.0039, 0.039, 0.39, 3.6]}, "conductivity_over_relaxation_time_by_axis_1e18_per_ohm_m_s": {"a": {"300 K": [0.013, 0.13, 1.3, 12], "600 K": [0.01, 0.1, 0.99, 9.2], "900 K": [0.0078, 0.078, 0.78, 7.3]}, "b": {"300 K": [0.008, 0.08, 0.77, 5.9], "600 K": [0.0046, 0.046, 0.45, 3.6], "900 K": [0.0029, 0.029, 0.29, 2.4]}, "c": {"300 K": [0.0017, 0.017, 0.16, 1.4], "600 K": [0.0012, 0.012, 0.12, 1.1], "900 K": [0.001, 0.01, 0.1, 0.96]}}, "fermi_level_below_the_valence_band_top_eV": {"300 K": [-0.14, -0.08, -0.02, 0.06], "600 K": [-0.35, -0.23, -0.11, 0.03], "900 K": [-0.58, -0.4, -0.22, -0.03]}, "conductivity_mass_in_electron_masses": {"300 K": [3.8, 3.8, 3.9, 4.5], "600 K": [5.3, 5.3, 5.4, 6.1], "900 K": [7.2, 7.2, 7.2, 7.9]}, "seebeck_mass_in_electron_masses": {"300 K": [4.4, 4.4, 4.4, 4.5], "600 K": [4.1, 4.1, 4.1, 3.9], "900 K": [3.7, 3.7, 3.7, 3.6]}, "highest_power_factor_over_relaxation_time_1e10_W_per_m_K2_s": {"300 K": 9.5, "600 K": 15, "900 K": 16}, "doping_at_that_power_factor_per_cm3": {"300 K": 6e+20, "600 K": 9e+20, "900 K": 1e+21}, "seebeck_coefficient_at_that_power_factor_microvolt_per_K": {"300 K": 153, "600 K": 184, "900 K": 213}, "gap_of_these_bands_eV": 7.13}, "structure": {"cell": {"a": 8.721, "b": 8.588, "c": 4.936}, "sites": [["N", "4a", 0.0039, 0.1946, 0], ["H", "4a", 0.0068, 0.2938, 0.1146], ["H", "4a", 0.01, 0.2251, 0.8001], ["H", "4a", 0.0976, 0.8627, 0.5436], ["H", "4a", 0.0993, 0.1295, 0.0539], ["Be", "4a", 0.1748, 0.4072, 0.4858], ["P", "4a", 0.1841, 0.5855, 0.9862], ["O", "4a", 0.0104, 0.6076, 0.9929], ["O", "4a", 0.2328, 0.455, 0.1833], ["O", "4a", 0.2357, 0.5383, 0.6986], ["O", "4a", 0.2385, 0.2373, 0.5673]], "relaxed_in": "r²SCAN", "starting_structure": "a calculated one from the Materials Project"}, "ground_state": {"method": "r²SCAN", "program": "dft", "energy_above_hull_meV_per_atom": 0, "magnetic_order": "none"}, "notes_on_the_results": {"notes": ["The bands are r²SCAN's, corrected by a fit to HSE06's own levels at 38 k-points. Near the edges the fit misses a point that is left out of it by about 1 meV, on average.", "The bands have a gap of 7.13 eV, against a gap of 5.90 eV in r²SCAN with spin–orbit coupling.", "Within 0.3 eV of their top, the valence bands have maxima at Γ (one valley), at the zone-boundary point k = (0, 0, 0.5) (one valley, 0.10 eV lower), at the zone-boundary point k = (0.5, 0, 0) (one valley, in one spin–orbit branch, 0.20 eV lower), at the zone-boundary point k = (0.5, 0.5, 0) (one valley, 0.28 eV lower) and further off at other points. Here k is in the reciprocal axes of the conventional cell. Valleys with a barrier of under 15 meV between them count as one. Where the coupling parts the spins, a valley that is named for a point may lie beside it. Where two bands cross, the interpolation can make the crossing look like a valley.", "The sums count the calculated bands' states within 1.2 eV of the band edges, with BoltzTraP2's limit on the Fermi function's argument (fd._FD_XMAX) set to 60. For the second set, our script finds the mean squared velocity at each energy in bins of 0.005 meV, on up to eight randomly shifted k-meshes.", "BoltzTraP2 interpolated the bands from 275 k-points that symmetry leaves distinct, and misses further points near the edges by about 1 meV. The crystal's lattice planes lie up to 8.7 Å apart, so each k-point near a band edge was put on a line of 12 across the zone, at right angles to those planes. As a check, the sums were repeated with lines of half as many, and with a Fourier series that is smoother from one line to the next, each time with other random shifts. That changes the given tables of Seebeck coefficients and conductivities by 2% or less, with a coefficient's size taken as at least 86 μV/K and at most 500.", "The highest power factor is sought among the dopings of 10¹⁷ to 10²¹ per cm³ that give the coefficient the carriers' own sign, and leave the Fermi level within 0.5 eV of the gap. At 900 K it is still rising at one of those limits."]}, "run_times": {"this_property": ["r²SCAN+SOC single point with band energies, 4 runs (44 atoms, 24 k-points): from 22 s (bands at 8 k-points) to 80 s (bands at 69 k-points) on 16 vCPUs (AMD EPYC), summing to 2.9 min.", "Gaussian-process model of a hybrid's correction to the bands, 3 runs: 1 to 2 s each on 4 vCPUs (Intel Xeon), summing to 5 s.", "HSE06+SOC single point with band energies, 3 runs (44 atoms, 12 k-points, light settings): from 2.1 min (bands at 9 k-points) to 2.4 min (bands at 12 k-points) on 32 vCPUs (AMD EPYC), summing to 6.8 min.", "r²SCAN+SOC single point with band energies, 2 runs (44 atoms, 24 k-points): 2.6 min (bands at 93 k-points) and 3.4 min (bands at 94 k-points) on 16 vCPUs (Intel Xeon).", "BoltzTraP2, band interpolation and Boltzmann transport, 3 runs (44 atoms, 28 bands): from 32 s to 37 s (both of those: 275 irreducible k-points) on 4 vCPUs (AMD EPYC), summing to 1.7 min.", "BoltzTraP2, band interpolation and search for valleys (44 atoms, 28 bands, 94 irreducible k-points): 3 s on 4 vCPUs (AMD EPYC).", "Together these used 6.1 vCPU-hours."]}}